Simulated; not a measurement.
{"material": "amorphous Ta₅₇Hf₂₃Nb₂₀ oxide", "family": "optical oxide films and glasses", "design": {"base": "Ta", "second": "Nb", "second_percent": 20, "third": "Hf", "third_percent": 23, "fourth": null, "fourth_percent": 0}, "nominal_atomic_percent": {"Hf": 6.79, "Nb": 5.91, "O": 70.46, "Ta": 16.84}, "method": "One cell of this glass, which learned potentials quenched from the melt and DFT then relaxed. One cell's values scatter about the glass's. Springs kept the hot anions from pairing. So fast a quench leaves more disorder than a real glass has, and the composition may really crystallise or unmix. VASP then calculated the cells in r²SCAN+rVV10 at one k-point, without spin. A cell counts as relaxed if no force is over 0.15 eV/Å. A learned potential proposes how the ions follow a strain or a field, and directions in which it slides are pinned. That can leave one cell's modulus a fifth too high. The moduli are Voigt's averages, an upper bound. Neighbours are counted within 1.32 times the cation's usual distance to its three nearest anions, and their means are over the cations. The mean bond length averages each kind of bond's median. The formation energy is from the elements' crystals and molecules, whose runs had their own cutoff and k-meshes, with no correction. The electrons' responses are plain r²SCAN's. The spectrum is of independent electrons on a finer mesh, with the empty bands raised by HSE06's shift. Tauc's line is fitted where α is 30,000 to 200,000 per cm, and no gap is given where it ends well below the cells' lowest transitions. The index is at 633 nm, from ε∞ in a finite field, with that spectrum's dispersion.", "check_against_measurements": {"summary": "Against measurements on dense films and bulk glasses of oxides and oxynitrides, this method's mean error, and its root-mean-square error in a change, were: density 1% low and 5% (45 cases); Young's modulus 18% low and 21% (29 cases); index 1% high and 3% (34 cases); dielectric constant κ 3% low and 37% (76 cases); Tauc gap 13% low and 23% (31 cases, and 1 with no value). Over amorphous materials of all sorts, they were 1% high and 2% for 50 bond lengths, and 1% high and 13% for 53 coordination numbers. No formation energy or thermal conductivity was compared.", "properties": {"density": {"bar": "met", "least_change_taken_as_resolved": "12%"}, "Young's modulus": {"bar": "missed, with an error in a change of 21% (23% among films), against a bar of 11% and 64% for predicting no change", "least_change_taken_as_resolved": "26%"}, "refractive index": {"bar": "missed, with an error in a change of 4.1% among films, against a bar of 3.5% and 19% for predicting no change", "least_change_taken_as_resolved": "7%"}, "dielectric constant κ": {"bar": "missed, with an error in a change of 37% (45% among films), against a bar of 15% and 90% for predicting no change", "least_change_taken_as_resolved": "57%"}, "Tauc gap": {"bar": "missed, with an error in a change of 23%, against a bar of 9% and 39% for predicting no change", "least_change_taken_as_resolved": "26%"}, "mean bond length": {"bar": "missed, with an error in a change of 2.7% among films, against a bar of 2% and 22% for predicting no change", "least_change_taken_as_resolved": "4%"}, "mean coordination number": {"bar": "missed, with an error in a change of 13% (15% among films), against a bar of 10% and 69% for predicting no change", "least_change_taken_as_resolved": "17%"}}}, "atoms_in_the_cell": {"Hf": 7, "Nb": 6, "O": 69, "Ta": 16}, "density_g_per_cm3": 7.361, "youngs_modulus_gpa": 108.745, "mean_coordination": 5.966, "mean_bond_length_angstrom": 2.009, "formation_energy_ev_per_atom": -3.152, "bulk_modulus_gpa": 96.965, "shear_modulus_gpa": 41.408, "failures": [], "structure_from_the_learned_potential": {"cubic_cell_side_angstrom": 10.978, "positions_angstrom": {"Hf": [[0.199, 2.765, 4.53], [5.587, 5.526, 3.024], [4.066, 0.342, 5.92], [6.85, 5.459, 6.735], [1.217, 5.762, 10.26], [5.571, 2.307, 0.619], [2.531, 7.283, 7.678]], "Nb": [[6.229, 0.306, 8.645], [3.038, 6.888, 4.697], [8.803, 4.844, 3.523], [10.101, 1.501, 10.639], [2.948, 3.928, 2.225], [8.43, 4.638, 10.875]], "O": [[9.735, 8.567, 1.603], [10.504, 4.715, 4.383], [7.178, 8.763, 1.251], [7.331, 1.619, 4.706], [10.55, 10.16, 7.193], [6.301, 2.125, 9.422], [8.405, 10.351, 3.102], [7.29, 6.545, 2.679], [10.54, 8.945, 4.515], [4.946, 1.359, 7.558], [7.935, 0.339, 7.782], [1.335, 8.002, 5.916], [1.336, 6.281, 3.956], [0.42, 10.739, 0.6], [0.647, 2.231, 0.55], [8.117, 5.311, 5.214], [9.568, 10.611, 10.016], [4.892, 3.638, 2.311], [9.805, 8.294, 9.542], [1.928, 9.066, 8.446], [0.735, 2.915, 6.441], [2.575, 1.465, 9.655], [5.533, 4.877, 5.049], [2.442, 0.258, 2.374], [9.22, 3.052, 10.061], [2.029, 4.854, 0.932], [3.494, 5.371, 3.412], [2.553, 8.338, 3.318], [7.136, 3.501, 0.625], [9.477, 6.896, 3.553], [1.783, 3.017, 3.353], [2.409, 10.474, 4.932], [7.303, 8.568, 4.509], [7.068, 3.902, 3.361], [6.391, 3.328, 6.788], [5.179, 7.842, 10.156], [0.115, 1.441, 8.911], [10.06, 5.719, 10.058], [9.003, 1.304, 1.19], [4.601, 9.424, 1.532], [2.411, 0.574, 7.249], [8.34, 5.419, 8.105], [10.308, 6.252, 6.488], [1.134, 4.019, 9.192], [4.82, 5.943, 1.104], [0.989, 7.69, 0.122], [4.71, 3.863, 10.247], [2.764, 10.289, 10.814], [10.954, 0.73, 4.807], [5.429, 5.174, 8.261], [9.195, 4.933, 1.556], [8.72, 8.152, 7.446], [2.866, 5.88, 6.252], [4.933, 7.313, 4.11], [3.298, 3.287, 7.771], [3.148, 6.271, 9.439], [0.77, 6.66, 8.423], [7.12, 9.632, 9.423], [4.468, 2.005, 4.899], [6.264, 7.334, 6.784], [6.417, 1.287, 2.16], [6.999, 5.826, 10.408], [3.438, 2.246, 1.066], [5.768, 10.222, 6.58], [9.382, 2.711, 3.491], [4.595, 10.048, 8.756], [4.847, 10.167, 4.296], [5.668, 0.273, 10.741], [3.805, 8.265, 6.17]], "Ta": [[6.064, 2.982, 4.901], [5.029, 3.275, 8.369], [10.893, 6.974, 4.881], [1.462, 2.551, 8.149], [8.11, 1.168, 2.917], [8.212, 8.306, 2.865], [5.046, 5.921, 10.268], [2.859, 10.576, 8.926], [9.739, 6.666, 8.269], [5.704, 8.593, 5.571], [10.7, 9.02, 0.145], [0.592, 10.127, 5.543], [3.506, 9.841, 3.002], [2.08, 0.937, 0.601], [5.882, 9.322, 0.073], [9.024, 9.816, 8.313]]}}, "structure_relaxed_by_dft": {"cubic_cell_side_angstrom": 10.941, "positions_angstrom": {"Hf": [[0.126, 2.85, 4.485], [5.572, 5.564, 3.072], [3.955, 0.079, 5.94], [6.793, 5.311, 6.719], [1.214, 5.802, 10.262], [5.623, 2.179, 0.325], [2.554, 7.366, 7.726]], "Nb": [[6.248, 0.108, 8.506], [3.029, 6.996, 4.737], [8.732, 4.909, 3.479], [10.104, 1.504, 10.598], [2.962, 4.033, 2.266], [8.407, 4.638, 10.764]], "O": [[9.809, 8.708, 1.666], [10.453, 4.779, 4.327], [7.257, 8.754, 1.128], [7.123, 1.702, 4.579], [10.557, 10.09, 7.246], [6.279, 2.024, 9.137], [8.287, 10.38, 3.088], [7.206, 6.655, 2.646], [10.556, 8.986, 4.628], [4.476, 0.952, 7.867], [7.978, 0.299, 7.745], [1.42, 7.986, 5.948], [1.35, 6.331, 4.012], [0.618, 10.75, 0.409], [0.656, 2.285, 0.565], [8.05, 5.378, 5.171], [9.534, 10.557, 10.055], [4.702, 3.439, 3.059], [9.817, 8.238, 9.543], [2.035, 9.07, 8.69], [0.577, 3.022, 6.407], [2.448, 1.504, 9.516], [5.508, 4.885, 5.061], [2.519, 0.383, 2.322], [9.201, 3.047, 10.017], [1.979, 4.876, 0.939], [3.47, 5.566, 3.342], [2.653, 8.333, 3.188], [7.077, 3.441, 0.483], [9.458, 6.952, 3.496], [1.727, 3.15, 3.311], [2.408, 10.427, 4.717], [7.381, 8.549, 4.539], [7.024, 4.015, 3.225], [6.157, 3.206, 6.682], [5.085, 7.581, 10.465], [10.94, 1.474, 8.816], [10.04, 5.714, 10.038], [8.989, 1.333, 1.187], [4.741, 9.486, 1.556], [2.164, 0.199, 7.08], [8.322, 5.331, 8.089], [10.305, 6.21, 6.463], [1.082, 4.075, 9.143], [4.766, 5.283, 1.127], [1.038, 7.684, 0.159], [4.597, 3.645, 10.042], [3.087, 10.499, 10.811], [10.936, 0.814, 4.852], [5.362, 5.056, 8.257], [9.089, 4.966, 1.501], [8.711, 8.084, 7.43], [3.098, 6.002, 6.291], [4.976, 7.322, 4.204], [3.164, 3.15, 7.527], [3.145, 6.199, 9.421], [0.795, 6.704, 8.397], [7.162, 9.464, 9.327], [4.294, 1.827, 5.149], [6.218, 7.212, 6.787], [6.324, 1.327, 2.033], [6.923, 5.776, 10.33], [3.567, 2.428, 1.036], [5.852, 10.207, 6.637], [9.275, 2.765, 3.477], [4.712, 9.671, 8.946], [4.914, 10.092, 4.297], [5.821, 0.235, 10.591], [3.825, 8.518, 6.201]], "Ta": [[5.725, 2.953, 4.658], [4.897, 3.122, 8.179], [10.839, 7.033, 4.885], [1.332, 2.627, 8.088], [7.987, 1.241, 2.859], [8.214, 8.37, 2.8], [4.991, 5.688, 10.218], [3.046, 10.607, 8.907], [9.714, 6.618, 8.232], [5.808, 8.539, 5.58], [10.734, 9.048, 0.135], [0.675, 10.229, 5.622], [3.552, 9.886, 2.979], [2.186, 1.104, 0.587], [5.848, 9.216, 0.014], [9.043, 9.746, 8.331]]}}, "run_times": ["melt and quench on the learned potential PET-MAD-S 1.6 (with VASP's single points, to correct its pressure), 6 runs (98 to 102 atoms): 6,443 to 7,236 s each on 4 vCPUs (AMD EPYC).", "r²SCAN+rVV10 relaxation in VASP, 6 runs (98 to 102 atoms): 611 to 2,812 s each on 16 vCPUs (AMD EPYC, Intel Xeon).", "r²SCAN response to a field in VASP, 4 runs (98 to 102 atoms): 2,091 to 3,770 s each on 16 vCPUs (AMD EPYC, Intel Xeon).", "r²SCAN+rVV10 force constants in VASP, 4 runs (98 to 102 atoms): 605 to 1,443 s each on 16 vCPUs (AMD EPYC, Intel Xeon).", "r²SCAN+rVV10 elastic constants in VASP, 6 runs (98 to 102 atoms): 1,119 to 1,594 s each on 16 vCPUs (AMD EPYC, Intel Xeon).", "HSE06 levels in VASP, 4 runs (98 to 102 atoms): 286 to 396 s each on 16 vCPUs (AMD EPYC).", "r²SCAN optical spectrum in VASP, 4 runs (98 to 102 atoms): 774 to 1,276 s each on 16 vCPUs (AMD EPYC).", "r²SCAN response to a field in VASP (again, by damped steps, as the Born charges had missed their sum rule) (98 atoms): 4,994 s on 16 vCPUs (AMD EPYC)."]}